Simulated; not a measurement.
{"formula": "La2Ni2Zn3Al", "space_group": "Cm", "property": "surface energy and work function", "of": {"face": "(0 0 1)", "terminations": ["half a plane of Zn, with La at 1.36 Å beneath it as cut", "half a plane of Zn, with Zn at 0.81 Å and LaNi at 2.24 Å beneath it as cut"]}, "method": {"name": "r²SCAN on a slab", "program": "dft", "known_error": "In our r²SCAN tests, work functions were 0.2 eV too low on average and up to 0.7 (37 faces of 16 crystals), and five elements' mean surface energies within 21% of measurement; compounds' are untested."}, "notes": ["The slab has no spin, so any moment that Ni would take up at the face is left out.", "The surface stress is rough: in our test on one face of a metal, it went from 0.8 to 1.9 N/m with the mesh and the thickness.", "The cut leaves half of one plane on each side, and a face that ends in a whole plane can have very different values.", "The cut breaks 22.1 La–Zn (3.08 to 3.27 Å), 12.3 Ni–Zn (2.53 to 2.59 Å), 4.9 La–La (3.73 Å), 4.9 Zn–Zn (2.77 Å) and 2.5 Zn–Al (2.84 Å) bonds per nm², for the two new faces together.", "The slab's two sides differ, so its energy and stress are their means, and any pair of numbers is in the order of the terminations.", "The slab is bare and stoichiometric. A learned potential (PET-OMat) chose its cut and starting positions, from which r²SCAN relaxed it, with its middle held. A reconstruction may have been missed, and no other thickness was tried."], "values": {"mean_surface_energy_J_per_m2": 1.29, "work_function_eV": [3.42, 3.91], "mean_tensile_surface_stress_averaged_over_directions_N_per_m": 0.8, "outer_atoms_move_out_from_slab_middle_A": [{"Zn": -0.21}, {"Zn": -0.32}]}, "structure": {"cell": {"a": 9.773, "b": 4.165, "c": 7.312, "beta": 90.02}, "sites": [["La", "2a", 0, 0, 0], ["La", "2a", 0.1052, 0, 0.4909], ["Ni", "2a", 0.2637, 0, 0.9838], ["Ni", "2a", 0.8349, 0, 0.4951], ["Zn", "2a", 0.3855, 0, 0.2965], ["Zn", "2a", 0.3905, 0, 0.6837], ["Zn", "2a", 0.7175, 0, 0.1863], ["Al", "2a", 0.7196, 0, 0.7985]], "relaxed_in": "r²SCAN", "starting_structure": "a calculated one from the Open Quantum Materials Database", "slab": {"atoms": 32, "thickness_A": 14.6, "surface_cell": {"a": 4.17, "b": 9.77, "gamma": 90.0}}}, "ground_state": {"method": "r²SCAN", "program": "dft", "energy_above_hull_meV_per_atom": 17, "magnetic_order": "none"}, "notes_on_the_results": {"notes": ["Another cut of this face gives 1.28 J/m², as the mean of its two sides."]}, "run_times": {"this_property": ["The learned potential PET-OMat, first guess at the structure, which DFT may not use (8 atoms): 12 s on 4 vCPUs (AMD EPYC).", "The learned potential PET-OMat, screening and relaxations of candidate slabs, 3 runs (at most 112 atoms): from 27 s (1 face) to 2.8 min (13 faces) on 16 vCPUs, summing to 4.0 min.", "r²SCAN relaxation in a fixed cell, 6 runs (cell with vacuum): from 38 s (16 atoms, 81 k-points, 5 steps) to 3.1 min (32 atoms, 36 k-points, 6 steps) on 16 vCPUs (Intel Xeon), summing to 10 min.", "r²SCAN single point, 11 runs: from 39 s (16 atoms, 169 k-points, cell with vacuum) to 3.8 min (16 atoms, 728 k-points) on 16 vCPUs, summing to 19 min.", "Together these used 8.9 vCPU-hours.", "These runs were for 6 cuts of its faces together."]}}